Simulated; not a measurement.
{"material": "Ag(001) on B-ended VB₂(0001) (aluminium diboride structure)", "family": "metal films on borides", "design": {"metal": "Ag(001)", "substrate": "VB2(0001):B"}, "interface": "Ag(001) on B-ended VB₂(0001) (aluminium diboride structure)", "metal_structure": "fcc", "model": "A clean film on a clean face, at 0 K. It is strained to a common cell with at least six of its atoms to a layer, and never to a smaller one or a multiple of that, even where the two lattices match, so it usually meets the face at many different sites. The work of adhesion is the work to part them, or twice the metal's surface energy if that is less. The contact angle follows from it by the Young–Dupré equation.", "method": "r²SCAN+rVV10 with PAW at 450 eV, in the DFT code. The learned potential PET-MAD searched for the face's reconstruction and the film's placing, and DFT relaxed the lowest that it found, with the ceramic's lower half held and the film's outer layers rigid. There is no dipole correction. Each material's crystal and surface energy, and an insulator's band edges, were calculated once beforehand, and aren't among this design's timed runs.", "check_against_measurements": {"summary": "The work of adhesion was compared with published wetting, mostly read at second hand (Samsonov 1973, Passerone 2006 and 2007, and others). Nearly all is of liquid drops, whose works were divided by 0.78, the median ratio of the liquids' measured tensions to the calculated surface energies. On 18 pairs, changes were 1.21 J/m² off, against 1.36 for predicting none. All 18 were calculated to wet fully, though 13 were measured at over 90°, perhaps on oxidised faces. Each value is then twice the metal's surface energy, whatever the substrate. With one disputed pair, Cu on TiB₂, the method is no better than predicting no change. The height is unchecked. Those pairs are all on TiB₂, ZrB₂ and HfB₂, so the other borides are unchecked, as are films of Sb, Bi and compounds.", "properties": {"work of adhesion": {"bar": "missed, with an error in a change of 1.21 J/m² where at most 0.45 was allowed, and 55% of signs right where 80% were needed", "least_change_taken_as_resolved": "1.3 J/m²"}}}, "work_of_adhesion_J_per_m2": 2.41, "work_to_part_J_per_m2": 2.41, "work_to_part_before_sides_relax_J_per_m2": 2.43, "work_to_part_by_PET_MAD_J_per_m2": 1.79, "given_back_as_sides_relax_J_per_m2": {"film": 0.01, "ceramic": 0.01}, "contact_angle_degrees": 31, "metal_surface_energy_J_per_m2": 1.29, "ceramic_surface_energy_mean_of_both_faces_J_per_m2": 3.79, "first_layer_above_highest_ceramic_atom_angstrom": 2.17, "first_layer_to_nearest_ceramic_atom": {"Ag–B": {"least_angstrom": 2.29, "mean_angstrom": 2.36, "film_atoms": 11, "film_atoms_near_the_least": 11, "near_means_within_angstrom": 0.35}, "Ag–V": {"least_angstrom": 3.68, "mean_angstrom": 3.89, "film_atoms": 11, "film_atoms_near_the_least": 8, "near_means_within_angstrom": 0.35}}, "in_the_top_angstrom_of_a_cell_of_the_bare_face": "2 B", "area_angstrom2": 92.5, "film_principal_strains": [0.0353, -0.0219], "angle_as_laid_between_film_shortest_in_plane_bond_and_face_shortest_repeat_degrees": 13.9, "k_mesh": [3, 3, 1], "structure_relaxed_by_PET_MAD": {"cell_angstrom": [[-4.475, 7.751, 0.0], [-7.459, -7.751, 0.0], [0.0, 0.0, 26.751]], "elements": ["B", "B", "B", "B", "B", "B", "B", "B", "B", "B", "B", "B", "B", "B", "B", "B", "B", "B", "B", "B", "B", "B", "B", "B", "V", "V", "V", "V", "V", "V", "V", "V", "V", "V", "V", "V", "B", "B", "B", "B", "B", "B", "B", "B", "B", "B", "B", "B", "B", "B", "B", "B", "B", "B", "B", "B", "B", "B", "B", "B", "V", "V", "V", "V", "V", "V", "V", "V", "V", "V", "V", "V", "B", "B", "B", "B", "B", "B", "B", "B", "B", "B", "B", "B", "B", "B", "B", "B", "B", "B", "B", "B", "B", "B", "B", "B", "V", "V", "V", "V", "V", "V", "V", "V", "V", "V", "V", "V", "Ag", "Ag", "Ag", "Ag", "Ag", "Ag", "Ag", "Ag", "Ag", "Ag", "Ag", "Ag", "Ag", "Ag", "Ag", "Ag", "Ag", "Ag", "Ag", "Ag", "Ag", "Ag", "Ag", "Ag", "Ag", "Ag", "Ag", "Ag", "Ag", "Ag", "Ag", "Ag", "Ag", "Ag", "Ag", "Ag", "Ag", "Ag", "Ag", "Ag", "Ag", "Ag", "Ag", "Ag"], "positions_angstrom": [[-8.95, -1.727, 12.901], [-7.474, 0.869, 12.923], [-5.968, 3.448, 12.936], [-7.461, -4.304, 12.842], [-5.959, -1.727, 12.917], [-4.482, 0.862, 12.915], [-2.976, 3.444, 12.866], [-10.444, 0.864, 12.919], [-4.484, -4.311, 12.899], [-2.98, -1.724, 12.9], [-1.48, 0.856, 12.91], [-4.475, 6.023, 12.88], [-7.458, -0.857, 12.908], [-5.974, 1.723, 12.869], [-4.467, 4.304, 12.918], [-5.968, -3.449, 12.908], [-4.476, -0.856, 12.885], [-2.983, 1.72, 12.937], [-8.935, -3.453, 12.919], [-8.951, 1.719, 12.839], [-7.472, 4.308, 12.906], [-1.496, -0.861, 12.902], [-7.453, -6.024, 12.892], [-10.449, -0.859, 12.92], [-8.955, -0.007, 11.368], [-7.455, 2.593, 11.378], [-5.966, 5.173, 11.36], [-7.454, -2.573, 11.369], [-5.966, 0.003, 11.366], [-4.476, 2.583, 11.37], [-2.985, 5.167, 11.369], [-5.968, -5.168, 11.384], [-4.469, -2.567, 11.36], [-2.986, -0.005, 11.358], [-1.498, 2.574, 11.377], [-0.007, -0.014, 11.36], [-8.95, -1.724, 9.865], [-7.462, 0.864, 9.87], [-5.966, 3.447, 9.869], [-7.458, -4.306, 9.862], [-5.968, -1.72, 9.866], [-4.477, 0.864, 9.868], [-2.982, 3.444, 9.864], [-10.443, 0.861, 9.868], [-4.476, -4.304, 9.866], [-2.984, -1.721, 9.864], [-1.492, 0.861, 9.866], [-4.474, 6.026, 9.863], [-7.459, -0.858, 9.866], [-5.969, 1.724, 9.864], [-4.474, 4.304, 9.868], [-5.966, -3.443, 9.868], [-4.477, -0.858, 9.864], [-2.984, 1.722, 9.868], [-8.948, -3.446, 9.87], [-8.952, 1.724, 9.862], [-7.459, 4.307, 9.866], [-1.492, -0.862, 9.865], [-7.459, -6.029, 9.866], [-10.441, -0.862, 9.866], [-8.95, 0.0, 8.37], [-7.459, 2.584, 8.37], [-5.967, 5.167, 8.37], [-7.459, -2.584, 8.37], [-5.967, -0.0, 8.37], [-4.475, 2.584, 8.37], [-2.983, 5.167, 8.37], [-5.967, -5.167, 8.37], [-4.475, -2.584, 8.37], [-2.983, -0.0, 8.37], [-1.492, 2.584, 8.37], [0.0, 0.0, 8.37], [-8.952, -1.722, 6.822], [-7.46, 0.862, 6.822], [-5.968, 3.446, 6.822], [-7.46, -4.306, 6.822], [-5.968, -1.722, 6.822], [-4.477, 0.862, 6.822], [-2.985, 3.446, 6.822], [-10.444, 0.862, 6.822], [-4.477, -4.306, 6.822], [-2.985, -1.722, 6.822], [-1.493, 0.862, 6.822], [-4.477, 6.029, 6.822], [-7.46, -0.861, 6.821], [-5.968, 1.723, 6.821], [-4.476, 4.307, 6.821], [-5.968, -3.444, 6.821], [-4.476, -0.861, 6.821], [-2.985, 1.723, 6.821], [-8.952, -3.444, 6.821], [-8.952, 1.723, 6.821], [-7.46, 4.307, 6.821], [-1.493, -0.861, 6.821], [-7.46, -6.028, 6.821], [-10.443, -0.861, 6.821], [-8.952, 0.001, 5.5], [-7.461, 2.584, 5.5], [-5.969, 5.168, 5.5], [-7.461, -2.583, 5.5], [-5.969, 0.001, 5.5], [-4.477, 2.584, 5.5], [-2.985, 5.168, 5.5], [-5.969, -5.167, 5.5], [-4.477, -2.583, 5.5], [-2.985, 0.001, 5.5], [-1.494, 2.584, 5.5], [-0.002, 0.001, 5.5], [-16.232, -6.211, 15.096], [-11.6, 0.868, 15.056], [-11.09, -1.976, 15.044], [-13.986, -2.691, 14.993], [-16.827, -3.413, 15.056], [-19.663, -4.081, 15.093], [-14.445, 0.16, 14.984], [-17.337, -0.572, 15.031], [-15.708, -9.021, 15.1], [-15.03, 2.956, 15.099], [-13.409, -5.494, 15.098], [-14.54, -7.265, 17.138], [-17.417, -7.969, 17.141], [-9.413, -3.03, 17.142], [-12.266, -3.724, 17.119], [-15.104, -4.429, 17.141], [-17.948, -5.147, 17.152], [-12.807, -0.922, 17.11], [-15.629, -1.617, 17.109], [-18.472, -2.325, 17.14], [-13.33, 1.887, 17.14], [-16.167, 1.18, 17.117], [-16.251, -6.205, 19.213], [-11.64, 0.841, 19.213], [-11.097, -1.977, 19.213], [-13.945, -2.682, 19.213], [-16.793, -3.387, 19.213], [-19.641, -4.091, 19.213], [-14.488, 0.137, 19.213], [-17.335, -0.568, 19.213], [-15.708, -9.024, 19.213], [-15.03, 2.955, 19.213], [-13.403, -5.5, 19.213], [-14.555, -7.262, 21.251], [-17.403, -7.967, 21.251], [-9.402, -3.034, 21.251], [-12.25, -3.739, 21.251], [-15.098, -4.444, 21.251], [-17.946, -5.148, 21.251], [-12.792, -0.92, 21.251], [-15.64, -1.625, 21.251], [-18.488, -2.33, 21.251], [-13.335, 1.898, 21.251], [-16.183, 1.194, 21.251]]}, "structure_relaxed_by_DFT": {"cell_angstrom": [[-4.475, 7.751, 0.0], [-7.459, -7.751, 0.0], [0.0, 0.0, 26.751]], "elements": ["B", "B", "B", "B", "B", "B", "B", "B", "B", "B", "B", "B", "B", "B", "B", "B", "B", "B", "B", "B", "B", "B", "B", "B", "V", "V", "V", "V", "V", "V", "V", "V", "V", "V", "V", "V", "B", "B", "B", "B", "B", "B", "B", "B", "B", "B", "B", "B", "B", "B", "B", "B", "B", "B", "B", "B", "B", "B", "B", "B", "V", "V", "V", "V", "V", "V", "V", "V", "V", "V", "V", "V", "B", "B", "B", "B", "B", "B", "B", "B", "B", "B", "B", "B", "B", "B", "B", "B", "B", "B", "B", "B", "B", "B", "B", "B", "V", "V", "V", "V", "V", "V", "V", "V", "V", "V", "V", "V", "Ag", "Ag", "Ag", "Ag", "Ag", "Ag", "Ag", "Ag", "Ag", "Ag", "Ag", "Ag", "Ag", "Ag", "Ag", "Ag", "Ag", "Ag", "Ag", "Ag", "Ag", "Ag", "Ag", "Ag", "Ag", "Ag", "Ag", "Ag", "Ag", "Ag", "Ag", "Ag", "Ag", "Ag", "Ag", "Ag", "Ag", "Ag", "Ag", "Ag", "Ag", "Ag", "Ag", "Ag"], "positions_angstrom": [[-8.95, -1.726, 12.879], [-7.471, 0.867, 12.888], [-5.967, 3.442, 12.902], [-7.456, -4.308, 12.838], [-5.963, -1.721, 12.883], [-4.478, 0.859, 12.877], [-2.979, 3.446, 12.857], [-10.445, 0.861, 12.887], [-4.48, -4.307, 12.871], [-2.981, -1.726, 12.861], [-1.489, 0.861, 12.875], [-4.478, 6.027, 12.854], [-7.462, -0.859, 12.883], [-5.972, 1.72, 12.86], [-4.472, 4.306, 12.883], [-5.966, -3.445, 12.879], [-4.475, -0.861, 12.854], [-2.985, 1.723, 12.901], [-8.939, -3.452, 12.887], [-8.955, 1.723, 12.838], [-7.463, 4.305, 12.874], [-1.497, -0.86, 12.86], [-7.457, -6.029, 12.864], [-10.448, -0.864, 12.886], [-8.956, -0.005, 11.363], [-7.459, 2.591, 11.366], [-5.965, 5.169, 11.357], [-7.454, -2.579, 11.363], [-5.971, 0.002, 11.363], [-4.476, 2.582, 11.362], [-2.98, 5.165, 11.365], [-5.968, -5.168, 11.367], [-4.47, -2.577, 11.356], [-2.987, -0.004, 11.356], [-1.493, 2.575, 11.365], [-0.007, -0.007, 11.356], [-8.95, -1.724, 9.866], [-7.461, 0.862, 9.868], [-5.966, 3.445, 9.866], [-7.458, -4.307, 9.866], [-5.968, -1.721, 9.865], [-4.478, 0.862, 9.866], [-2.982, 3.443, 9.866], [-10.444, 0.859, 9.866], [-4.475, -4.305, 9.865], [-2.984, -1.722, 9.863], [-1.493, 0.859, 9.864], [-4.474, 6.026, 9.864], [-7.46, -0.86, 9.866], [-5.969, 1.724, 9.866], [-4.473, 4.304, 9.867], [-5.966, -3.444, 9.866], [-4.477, -0.86, 9.864], [-2.985, 1.722, 9.866], [-8.949, -3.446, 9.868], [-8.952, 1.723, 9.866], [-7.458, 4.307, 9.864], [-1.492, -0.863, 9.863], [-7.459, -6.03, 9.865], [-10.441, -0.863, 9.865], [-8.95, 0.0, 8.37], [-7.459, 2.584, 8.37], [-5.967, 5.167, 8.37], [-7.459, -2.584, 8.37], [-5.967, 0.0, 8.37], [-4.475, 2.584, 8.37], [-2.983, 5.167, 8.37], [-5.967, -5.167, 8.37], [-4.475, -2.584, 8.37], [-2.983, 0.0, 8.37], [-1.492, 2.584, 8.37], [0.0, 0.0, 8.37], [-8.952, -1.722, 6.822], [-7.46, 0.862, 6.822], [-5.968, 3.446, 6.822], [-7.46, -4.306, 6.822], [-5.968, -1.722, 6.822], [-4.477, 0.862, 6.822], [-2.985, 3.446, 6.822], [-10.444, 0.862, 6.822], [-4.477, -4.306, 6.822], [-2.985, -1.722, 6.822], [-1.493, 0.862, 6.822], [-4.477, 6.029, 6.822], [-7.46, -0.861, 6.821], [-5.968, 1.723, 6.821], [-4.476, 4.307, 6.821], [-5.968, -3.444, 6.821], [-4.476, -0.861, 6.821], [-2.985, 1.723, 6.821], [-8.952, -3.444, 6.821], [-8.952, 1.723, 6.821], [-7.46, 4.307, 6.821], [-1.493, -0.861, 6.821], [-7.46, -6.028, 6.821], [-10.443, -0.861, 6.821], [-8.952, 0.001, 5.5], [-7.461, 2.584, 5.5], [-5.969, 5.168, 5.5], [-7.461, -2.583, 5.5], [-5.969, 0.001, 5.5], [-4.477, 2.584, 5.5], [-2.985, 5.168, 5.5], [-5.969, -5.167, 5.5], [-4.477, -2.583, 5.5], [-2.985, 0.001, 5.5], [-1.494, 2.584, 5.5], [-0.002, 0.001, 5.5], [-16.234, -6.219, 15.115], [-11.601, 0.882, 15.064], [-11.118, -1.956, 15.052], [-14.004, -2.696, 15.009], [-16.838, -3.43, 15.064], [-19.668, -4.079, 15.11], [-14.432, 0.157, 14.999], [-17.308, -0.589, 15.039], [-15.705, -9.025, 15.104], [-15.032, 2.964, 15.112], [-13.41, -5.504, 15.112], [-14.537, -7.272, 17.114], [-17.418, -7.969, 17.117], [-9.422, -3.026, 17.117], [-12.272, -3.725, 17.1], [-15.108, -4.436, 17.117], [-17.951, -5.148, 17.129], [-12.809, -0.92, 17.092], [-15.63, -1.623, 17.093], [-18.474, -2.328, 17.116], [-13.333, 1.89, 17.116], [-16.165, 1.179, 17.097], [-16.252, -6.204, 19.146], [-11.641, 0.842, 19.146], [-11.098, -1.977, 19.146], [-13.946, -2.681, 19.146], [-16.794, -3.386, 19.146], [-19.642, -4.09, 19.146], [-14.488, 0.137, 19.146], [-17.336, -0.567, 19.146], [-15.709, -9.023, 19.146], [-15.031, 2.956, 19.146], [-13.404, -5.5, 19.146], [-14.556, -7.262, 21.184], [-17.404, -7.966, 21.184], [-9.403, -3.034, 21.184], [-12.251, -3.738, 21.184], [-15.099, -4.443, 21.184], [-17.947, -5.148, 21.184], [-12.793, -0.92, 21.184], [-15.641, -1.624, 21.184], [-18.489, -2.329, 21.184], [-13.336, 1.899, 21.184], [-16.184, 1.194, 21.184]]}, "run_times": ["search of a film's placings with PET-MAD (152 atoms): 43 s on 16 vCPUs (AMD EPYC).", "r²SCAN+rVV10 relaxation of a slab, 5 runs (44 to 152 atoms): 51 to 313 s each on 16 vCPUs (Intel Xeon)."]}